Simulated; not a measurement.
{"material": "amorphous Zr₈₈Y₁₂ oxynitride with 23% N", "nominal_atomic_percent": {"N": 14.61, "O": 48.9, "Y": 4.38, "Zr": 32.12}, "how_its_cells_were_made": "The learned potential PET-MAD-S 1.6 cooled 6 melts of about 98 atoms (starting temperature 3500 to 4200 K) at 92 to 270 K/ps, with its pressure corrected to DFT's, to 45% of their starting temperature, and then to 300 K in a few ps. VASP, in r²SCAN+rVV10 without spin, then relaxed each glass's atoms and volume at 0 K. Springs kept the hot anions from pairing. So fast a quench leaves more disorder than a real glass has, and the composition may really crystallise or unmix.", "cell": "Number 4 of 6. One cell's values scatter about the glass's.", "atoms_in_the_cell": {"N": 14, "O": 47, "Y": 4, "Zr": 31}, "structure": {"method": "A learned potential's quench, last relaxed in r²SCAN+rVV10 by our DFT code.", "cubic_cell_side_angstrom": 10.851, "positions_angstrom": {"N": [[3.21, 9.21, 10.77], [8.41, 0.39, 10.3], [6.19, 9.28, 8.27], [7.62, 7.72, 2.18], [8.43, 3.34, 8.61], [5.42, 1.31, 7.88], [0.53, 3.36, 9.42], [0.92, 2.43, 2.33], [0.13, 4.83, 4.1], [10.51, 1.31, 7.64], [0.54, 9.11, 6.15], [10.62, 4.08, 6.78], [0.86, 8.95, 9.15], [1.55, 5.19, 1.15]], "O": [[3.97, 6.41, 0.71], [8.7, 3.63, 4.93], [3.18, 9.44, 5.29], [3.24, 3.36, 3.66], [2.61, 5.83, 3.53], [2.98, 3.96, 6.81], [10.39, 6.64, 7.07], [6.12, 9.96, 5.26], [8.07, 0.77, 6.74], [5.37, 5.19, 2.77], [9.66, 5.23, 1.87], [5.94, 6.53, 8.61], [4.91, 7.3, 5.91], [8.3, 8.32, 10.43], [9.64, 2.62, 0.77], [3.29, 7.09, 8.57], [7.58, 3.44, 2.55], [10.67, 7.5, 0.66], [1.58, 8.07, 3.21], [0.89, 10.84, 3.42], [6.88, 5.73, 0.36], [1.37, 2.41, 5.36], [4.91, 7.94, 3.25], [1.02, 6.15, 9.03], [10.01, 7.28, 4.03], [3.5, 9.72, 8.15], [6.63, 0.11, 2.23], [2.44, 6.41, 6.07], [9.0, 9.44, 8.34], [5.72, 8.76, 0.45], [9.12, 1.4, 3.03], [6.29, 2.37, 5.08], [0.37, 0.42, 10.64], [3.71, 0.37, 2.77], [3.76, 1.21, 5.62], [8.04, 7.42, 6.45], [3.2, 0.98, 0.09], [9.16, 10.06, 4.86], [9.63, 9.79, 1.54], [7.66, 5.87, 4.49], [5.04, 4.03, 8.4], [2.73, 1.61, 8.54], [8.59, 6.0, 9.32], [6.17, 3.18, 10.6], [5.35, 4.66, 5.81], [5.69, 0.64, 10.54], [3.45, 3.46, 0.37]], "Y": [[7.37, 1.9, 1.03], [1.95, 7.15, 10.68], [6.76, 7.9, 4.71], [7.43, 0.6, 4.41]], "Zr": [[7.58, 9.49, 1.19], [7.03, 0.23, 8.62], [9.71, 3.48, 2.94], [9.87, 10.33, 6.8], [2.39, 1.43, 3.83], [6.62, 4.22, 4.15], [4.3, 5.81, 7.18], [10.31, 5.03, 8.57], [2.21, 10.55, 9.55], [9.03, 2.69, 6.76], [4.81, 2.72, 6.5], [4.4, 10.51, 1.09], [8.72, 6.6, 0.76], [1.26, 7.63, 7.51], [4.64, 8.41, 9.36], [1.3, 2.64, 7.5], [0.07, 9.1, 4.22], [0.59, 6.29, 2.67], [7.69, 7.76, 8.3], [3.52, 4.74, 1.97], [10.64, 0.74, 1.91], [10.09, 9.42, 10.28], [1.41, 3.31, 0.45], [6.79, 4.66, 9.42], [3.33, 7.69, 4.47], [5.7, 6.93, 1.63], [9.53, 5.79, 5.37], [1.96, 4.42, 4.98], [9.78, 1.91, 9.7], [4.51, 2.16, 9.74], [4.53, 10.34, 6.45]]}}, "density": {"method": "The volume that VASP's r²SCAN+rVV10 gave after the learned potential's quench.", "known_error": "It was 4% from the measured density (root mean square) in 45 oxide glasses and dense films.", "g_per_cm3": 5.37}, "thermal_conductivity": {"method": "Calculated by the harmonic theory of Allen and Feldman, in r²SCAN+rVV10 without spin, by our plane-wave PAW DFT code. That relaxed the cell's atoms again at its volume, to 0.003 eV/Å, and found its force constants by perturbation theory, at 500 eV and Γ. They were interpolated to 4×4×4 wavevectors, with the long-ranged forces of the Born charges. A mode's diffusivity sums its couplings to the others by the heat flux, and we gave that sum's delta function a Gaussian's standard deviation of 1.2 meV, which is four spacings of the lower half of the modes. The modes have Bose–Einstein statistics, and the structure is frozen at every temperature. Anharmonicity, the long free paths of sound waves, any electrons' heat and a film's interfaces are left out.", "known_error": "It usually reads low, and it failed its check on films. For about 55 bulk oxide glasses at room temperature, it gave a median 0.8 of the measured value, and 0.65 to 1.1 for eight in ten. About a quarter of those were measured as diffusivities, which we multiplied by our own heat capacities. For 19 oxide and nitride films the median was 0.8 too, but that range was 0.5 to 1.6, and it predicted the changes between one laboratory's films no better than assuming none. In–Zn and In–Ga–Zn oxides read 0.45 to 0.75, and no oxide of Hf or Zr could be checked. Other temperatures are nearly unchecked, and the cold values can be much lower still, as Si₃N₄'s was at 100 K.", "at_300_k_w_per_m_k": 0.964, "along_x_y_and_z_at_300_k_w_per_m_k": [0.95, 1.04, 0.901], "by_temperature_w_per_m_k": {"100 K": 0.477, "150 K": 0.669, "200 K": 0.804, "250 K": 0.898, "300 K": 0.964, "400 K": 1.04, "500 K": 1.09, "600 K": 1.11}}, "dielectric_response": {"method": "Perturbation theory in r²SCAN+rVV10 by our DFT code, on a shifted 2×2×2 mesh, with the ions' part from the harmonic modes at Γ. One soft mode can dominate that part in a cell.", "known_error": "These weren't themselves checked against measurements. In 356 oxide cells both constants were a median 2% above those of a method in VASP, whose static constant erred by about 25% against measured oxides. That one was 1.6 to 1.8 times too high for five of nine films with much La or Zr, and only 0.4 to 0.6 of the four highest measured constants, those of Nb₂O₅, SrTa₂O₆, LaLuO₃ and a bismuth borate.", "electronic_dielectric_constant": 5.23, "static_dielectric_constant": 22.7, "mean_born_charges_e": {"N": -3.23, "O": -2.66, "Y": 4.1, "Zr": 4.96}}, "notes_on_the_results": {"remarks": ["4 of the 6 melts showed Bragg peaks at first, and ended amorphous only when cooled again, faster."]}, "run_times": ["r²SCAN+rVV10 relaxation, perturbation theory with a field and Allen–Feldman sums in our DFT code (96 atoms): 556 s on 16 vCPUs (AMD EPYC)."]}